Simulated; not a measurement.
{"formula": "Ca3Fe7Si6O24", "space_group": "P1", "property": "magnetic ground state among collinear orders", "method": {"name": "r²SCAN+U (U = 2.5 eV on Fe)", "program": "dft", "known_error": "On oxides and halides with a U in our tests, it told rightly whether a magnet has a net moment or is an antiferromagnet in 158 of 184, missed measured ordered moments by 0.3 μB on average, and gave an order to 10 of 11 that really have none. Its competing phases and elements may have used any of our builds. Put on one zero, their energies agreed within 0.13 meV per atom in nine of ten, but about one magnetic run in fifty ended in another state."}, "notes": ["The moments are spins alone, and a site's is that within a sphere whose radius is about 0.4 of its atom's shortest bond.", "A label such as Fe8 counts that element's sites, in the structure's order.", "In our tests on oxides, the gap in r²SCAN with a U missed measured ones by 0.5 eV on average, and was about as often too wide as too narrow.", "With a U, an order of the d orbitals can distort a crystal far more than it really does."], "caution": "Some of these results are doubtful; see the notes after them.", "structure": {"cell": {"a": 10.313, "b": 10.319, "c": 10.323, "alpha": 109.47, "beta": 109.45, "gamma": 109.44}, "sites": [["Ca", "1a", 0, 0, 0], ["Ca", "1a", 0.0002, 0.125, 0.3748], ["Ca", "1a", 0.1251, 0.1252, 0.7492], ["Ca", "1a", 0.2499, 0.4993, 0.7493], ["Ca", "1a", 0.2502, 0.8747, 0.8746], ["Ca", "1a", 0.6254, 0.8749, 0.9998], ["Fe", "1a", 0.1287, 0.6211, 0.2558], ["Fe", "1a", 0.3744, 0.7494, 0.1295], ["Fe", "1a", 0.376, 0.7501, 0.6201], ["Fe", "1a", 0.3801, 0.2543, 0.1287], ["Fe", "1a", 0.3815, 0.2492, 0.6242], ["Fe", "1a", 0.5009, 0.6222, 0.3727], ["Fe", "1a", 0.5015, 0.9974, 0.4965], ["Fe", "1a", 0.6239, 0.3752, 0.4982], ["Fe", "1a", 0.7515, 0.377, 0.8782], ["Fe", "1a", 0.752, 0.5072, 0.2544], ["Fe", "1a", 0.8689, 0.2505, 0.6248], ["Fe", "1a", 0.8705, 0.7457, 0.6208], ["Fe", "1a", 0.8744, 0.2555, 0.1247], ["Fe", "1a", 0.876, 0.7445, 0.1251], ["Si", "1a", 0.1233, 0.8707, 0.4956], ["Si", "1a", 0.124, 0.3776, 0.002], ["Si", "1a", 0.2529, 0.3785, 0.3745], ["Si", "1a", 0.2545, 0.0018, 0.2535], ["Si", "1a", 0.5023, 0.1266, 0.8726], ["Si", "1a", 0.5039, 0.4993, 0.0018], ["Si", "1a", 0.6243, 0.1268, 0.2533], ["Si", "1a", 0.626, 0.621, 0.748], ["Si", "1a", 0.7461, 0.8725, 0.3748], ["Si", "1a", 0.7478, 0.0018, 0.748], ["Si", "1a", 0.9962, 0.6212, 0.873], ["Si", "1a", 0.998, 0.5003, 0.4958], ["O", "1a", 0.0715, 0.2421, 0.2307], ["O", "1a", 0.0721, 0.9534, 0.2155], ["O", "1a", 0.0788, 0.341, 0.8207], ["O", "1a", 0.079, 0.8646, 0.633], ["O", "1a", 0.171, 0.0527, 0.533], ["O", "1a", 0.171, 0.2423, 0.01], ["O", "1a", 0.1785, 0.6595, 0.9207], ["O", "1a", 0.1793, 0.6438, 0.6332], ["O", "1a", 0.2607, 0.046, 0.1161], ["O", "1a", 0.2623, 0.3408, 0.5187], ["O", "1a", 0.2648, 0.8305, 0.4966], ["O", "1a", 0.2683, 0.5576, 0.1439], ["O", "1a", 0.2886, 0.5588, 0.4141], ["O", "1a", 0.2934, 0.8597, 0.2524], ["O", "1a", 0.3675, 0.1357, 0.9202], ["O", "1a", 0.3676, 0.3549, 0.8206], ["O", "1a", 0.3935, 0.3775, 0.3334], ["O", "1a", 0.3959, 0.1495, 0.4316], ["O", "1a", 0.465, 0.6428, 0.0107], ["O", "1a", 0.465, 0.9452, 0.8281], ["O", "1a", 0.4807, 0.9454, 0.1159], ["O", "1a", 0.482, 0.6594, 0.7384], ["O", "1a", 0.4968, 0.1581, 0.7257], ["O", "1a", 0.5024, 0.4599, 0.1434], ["O", "1a", 0.5656, 0.8358, 0.3351], ["O", "1a", 0.5677, 0.8581, 0.6061], ["O", "1a", 0.5843, 0.2679, 0.2527], ["O", "1a", 0.5881, 0.442, 0.7154], ["O", "1a", 0.6619, 0.1584, 0.4321], ["O", "1a", 0.6654, 0.6221, 0.6065], ["O", "1a", 0.6823, 0.2682, 0.0164], ["O", "1a", 0.6841, 0.539, 0.0377], ["O", "1a", 0.7478, 0.7316, 0.4154], ["O", "1a", 0.7528, 0.148, 0.715], ["O", "1a", 0.7687, 0.137, 0.2153], ["O", "1a", 0.7699, 0.7583, 0.9292], ["O", "1a", 0.7843, 0.8637, 0.231], ["O", "1a", 0.7847, 0.046, 0.9292], ["O", "1a", 0.8547, 0.443, 0.7257], ["O", "1a", 0.8573, 0.5414, 0.4964], ["O", "1a", 0.8825, 0.0537, 0.5191], ["O", "1a", 0.8827, 0.9544, 0.7391], ["O", "1a", 0.9594, 0.6233, 0.0164], ["O", "1a", 0.9657, 0.4628, 0.3168], ["O", "1a", 0.9759, 0.7291, 0.3172], ["O", "1a", 0.9797, 0.3741, 0.0381], ["O", "1a", 0.9878, 0.3557, 0.5331], ["O", "1a", 0.9894, 0.7584, 0.8286]], "relaxed_in": "r²SCAN+U (U = 2.5 eV on Fe)", "starting_structure": "a calculated one from the Materials Project"}, "values": {"magnetic_order": "ferrimagnetic", "kind_of_order_is_decided_in_this_method": true, "net_moment_μB_per_formula_unit": 5.0, "magnetisation_T": 0.14, "site_moments_μB": {"Fe8": -3.58, "Fe10": -3.57, "Fe1": 3.57, "Fe7": 3.58, "Fe9": 3.59, "Fe6": -3.57, "Fe14": -4.05, "Fe2": 4.05, "Fe11": 4.05, "Fe12": -4.05, "Fe3": 4.05, "Fe13": 4.05, "Fe4": -4.05, "Fe5": 4.05, "O12": 0.09, "O34": 0.12, "O30": -0.11, "O32": -0.09, "O46": 0.12, "O24": -0.12, "O28": 0.08, "O26": 0.1, "O40": -0.11, "O13": 0.08, "O18": 0.09, "O43": -0.04, "O44": 0.08, "O39": 0.09, "O14": 0.12, "O17": -0.11, "O23": 0.12, "O27": -0.11, "O25": 0.07, "O45": -0.07, "O31": 0.1, "O11": 0.11, "O33": -0.11, "O29": 0.08, "O5": 0.07, "O9": -0.08, "O35": 0.08, "O8": 0.08, "O4": -0.08, "O47": 0.08, "O21": 0.08, "O2": -0.08, "O19": 0.08, "O41": 0.07, "O38": 0.07, "O15": -0.07, "O16": 0.07, "O20": 0.08, "O42": -0.07, "O37": -0.07, "O48": -0.07, "O22": 0.07, "O1": 0.08, "O3": 0.07, "O7": 0.07, "O6": -0.07, "O10": 0.08, "O36": -0.07}, "list_of_orders": [{"order": "the ground state's order (spins opposed in none of the Fe1–Fe3 pairs at 3.23 Å, none of the Fe1–Fe13 pairs at 3.25 Å, none of the Fe2–Fe7 pairs at 3.26 Å, none of the Fe10–Fe14 pairs at 3.26 Å and all of the Fe14–Fe9 pairs at 3.27 Å)", "energy_meV_per_magnetic_atom": -4.1}, {"order": "spins opposed in all of the Fe1–Fe3 pairs at 3.23 Å, none of the Fe1–Fe13 pairs at 3.25 Å, all of the Fe2–Fe7 pairs at 3.26 Å, none of the Fe10–Fe14 pairs at 3.26 Å and all of the Fe14–Fe9 pairs at 3.27 Å", "energy_meV_per_magnetic_atom": -3.3}, {"order": "spins opposed in all of the Fe1–Fe3 pairs at 3.23 Å, none of the Fe1–Fe13 pairs at 3.25 Å, none of the Fe2–Fe7 pairs at 3.26 Å, none of the Fe10–Fe14 pairs at 3.26 Å and none of the Fe14–Fe9 pairs at 3.27 Å", "energy_meV_per_magnetic_atom": -3.2}, {"order": "parallel spins", "energy_meV_per_magnetic_atom": 0}]}, "ground_state": {"method": "r²SCAN+U", "program": "dft", "energy_above_hull_meV_per_atom": 25}, "notes_on_the_results": {"notes": ["By their coarse meshes of k-points, the list's energies can be several meV off.", "The crystal's structure is within 0.1 Å of space group C2.", "The crystal's relaxation began in space group I4_132 with 80 atoms in the primitive cell, and didn't keep that symmetry.", "Spins are parallel out to 3.23 Å, and opposed in all of the Fe14–Fe9 pairs at 3.27 Å and in none of the Fe13–Fe9 pairs at 3.27 Å.", "This is the lowest state found from 51 collinear starts. The list's distances and energies, per Fe, are from rougher runs with fewer k-points, on the structure relaxed from parallel spins. With the full k-points, and relaxed only where that promised a gain, this state lies 4.1 meV per Fe below parallel spins. Relaxing this order promised next to no gain, so its structure is the one to which the parallel start relaxed. The list leaves out further states, from −3.1 up.", "The electrons with a U may settle in several states, and this is the lowest that a search found in this cell. The orbitals with a U have less symmetry than the starting structure, and the atoms were free to follow."]}}